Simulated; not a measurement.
{"material": "ZrO2 with Ga on 3.12% of the cation sites and F on 1.56% of the anion sites, stress-free", "series": ["Fluorite oxides with 1 Ga on cation sites and 1 F on anion sites, in a cell of 32 formula units, stress-free: the host changes", "ZrO2 with 1 X on cation sites and 1 F on anion sites, in a cell of 32 formula units, stress-free: the element X changes", "ZrO2 with n Ga on cation sites and n F on anion sites, in a cell of 32 formula units, stress-free: the number n changes"], "method": "Plane-wave PAW DFT in our DFT code, with static nuclei, in a neutral periodic cell of 32 formula units, Zr31GaO63F. Structures were searched with the learned potential PET-MAD, which also proposed the steps, and relaxed on r²SCAN+rVV10's forces at the k-point (¼, ¼, ¼). Values in r²SCAN, PBEsol and LDA are each relaxed again in that functional, on its own lattice, and HSE06's are single points on the r²SCAN+rVV10 structures. Energies, gaps and charges are taken on four k-points that include Γ, after a search for lower electronic states, which also tries spin in the main method, and in the others if the gap is narrow. A gap is between the last filled and the first empty level there, a defect's included. The smooth cutoff is centred at 570 eV, or 510 eV in HSE06. The cell's edges are free and its angles held. The polar phase's long axis is a, its polar and spacer layers alternate along b, and its polar axis is c. Space groups are those of the pure oxides. The starting state was tested for a plateau by relaxing its atoms further, towards 0.001 eV/Å, and then its cell if they moved, and any fall of over 0.5 meV per formula unit was kept. The reversed states and any minimum on a route weren't tested so. The cations are in one fixed quasi-random arrangement. Coordinations are Hoppe's effective ones, with their weighted bond lengths. The dopants' and vacancies' sites aren't searched again in the reversed state, so it can differ in energy. Uniform reversal is a climbing elastic band on which the rows of anions along c are held in step, as is the ions' net shift along a and b. The atoms are otherwise free. A barrier is its top over the starting state. That top wasn't tested for a second unstable direction, so a lower way may lie beside it. The polarisation is half the charge that a reversal moves along c, by Berry phases. Those phases, and the images' and the reversed state's energies, are at (¼, ¼, ¼). The steepest slope is the field along c at which the band's own path would run downhill throughout. Nothing is relaxed in a field, so it only estimates the intrinsic coercive field. Real films switch by nuclei and moving walls, at lower fields. The free path holds no atoms, and its barrier depends on the cell's size. It was searched with PET-MAD, on which its way between the saddles rests. The other methods have only the saddle that is highest in the main one.", "known_errors": ["The checks against measurements give mean differences, for r²SCAN+rVV10 unless another method is named. Our marks were set beforehand. A value's is in brackets, and changes between compositions or stresses have to be within 50% of their size, with 80% going the right way.", "The polarisation by the tetragonal route, against spontaneous ones inferred from Y-doped HfO2 films: 12% off on 3 values (mark 20%). This met our marks.", "That polarisation, against √3 times the remanent one of (111) HfO2 films with Ce, Y or Zr: 2.1 times as large on 5 values (mark 20%); the changes are 46% off; 2 of 2 go the right way. This missed our marks. A remanent value counts only the part of a film that is polar and switches.", "The steepest slope of a uniform reversal's energy against its polarisation, on the route where it's least, against the coercive fields along c of (111) HfO2 films with Ce, Y or Zr: 7.7 times as large on 5 values (mark 50%). This missed our marks. Films switch by nuclei and moving walls.", "Barriers have no measured values. Other dopants weren't checked, nor the effects of vacancies or strain.", "VASP's r²SCAN+rVV10 differs by 4% on 22 barriers (of 74 meV per formula unit on average).", "In undoped crystals, on 24 barriers (of 106 meV per formula unit on average), the differences from the RPA are 5% for r²SCAN+rVV10, 7% for r²SCAN, 5% for PBEsol, 9% for LDA and 12% for HSE06.", "The free path is searched twice, the second time harder, and the lower sound one is kept. ", "Our DFT code warns that the Berry phases' mesh is coarse, but 2×2×4 k-points changed 15 polarisations by 0.3% at most.", "Another quasi-random arrangement of the dopants changed 48 uniform barriers by 11% on average, and 37 meV per formula unit at most."], "doubts": ["Some of these results are doubtful; see the notes after them."], "starting_state": {"r²SCAN+rVV10": {"a_b_c_A": [5.274, 5.056, 5.079], "volume_per_cation_site_A3": 33.86, "by_element": {"Ga": {"coordination": 4.7, "bond_A": 1.978, "bader_charge_e": 2.01}, "Zr": {"coordination": 6.7, "bond_A": 2.144, "bader_charge_e": 2.69}, "O": {"coordination": 3.4, "bond_A": 2.138, "bader_charge_e": -1.34}, "F": {"coordination": 2.7, "bond_A": 2.181, "bader_charge_e": -0.8}}, "mean_anion_shifts_from_fluorite_A": {"tetragonal_along_a": 0.364, "polar_along_c": 0.272, "antipolar_along_c": 0.269}}, "gap_eV": {"r²SCAN+rVV10": 4.44, "HSE06": 5.56}}, "uniform_reversal": {"by the tetragonal structure": {"motion": "The threefold oxygens go back through their fluorite sites, and the same layers end polar.", "barrier_meV_per_formula_unit": {"r²SCAN+rVV10": 36.1, "r²SCAN": 34.4, "PBEsol": 36.3, "LDA": 35.2, "HSE06": 35.0}, "polarisation_uC_per_cm2": {"r²SCAN+rVV10": 49.8, "r²SCAN": 47.6, "PBEsol": 50.7, "LDA": 52.9}, "steepest_slope_as_a_field_there_and_back_MV_per_cm": {"r²SCAN+rVV10": [9.0, 7.7], "r²SCAN": [8.7, 6.8], "PBEsol": [9.1, 7.7], "LDA": [9.1, 7.9]}, "reversed_state's_energy_meV_per_formula_unit": {"r²SCAN+rVV10": 11.3, "r²SCAN": 11.2, "PBEsol": 11.0, "LDA": 11.9}, "r²SCAN+rVV10": {"tetragonal_minimum": "yes", "anions'_mean_travel_against_the_cations_A": 0.544, "effective_charge_of_an_anion_over_that_travel_e": -1.94, "images": {"charge_switched_uC_per_cm2": [0.0, 6.8, 13.3, 20.0, 26.1, 36.8, 49.3, 61.5, 70.0, 75.4, 85.1, 92.8, 99.6], "energy_meV_per_formula_unit": [0.0, 5.5, 17.4, 28.0, 31.1, 24.2, 17.3, 25.1, 34.2, 36.3, 28.6, 16.7, 11.3], "largest_force_left_eV_per_A": 0.03}}, "top": {"r²SCAN+rVV10": {"a_b_c_A": [5.253, 5.083, 5.091], "volume_per_cation_site_A3": 33.99, "by_element": {"Ga": {"coordination": 4.2, "bond_A": 1.924, "bader_charge_e": 2.0}, "Zr": {"coordination": 6.3, "bond_A": 2.133, "bader_charge_e": 2.69}, "O": {"coordination": 3.1, "bond_A": 2.126, "bader_charge_e": -1.34}, "F": {"coordination": 2.9, "bond_A": 2.205, "bader_charge_e": -0.81}}, "mean_anion_shifts_from_fluorite_A": {"tetragonal_along_a": 0.323, "polar_along_c": -0.133, "antipolar_along_c": -0.111}}, "gap_eV": {"r²SCAN+rVV10": 4.6, "HSE06": 5.75}}}, "with the layers changing roles": {"motion": "The spacer layers turn polar as the polar ones turn into spacers. Halfway is the Pbcn structure, or the tetragonal one where the antipolar shift vanishes.", "barrier_meV_per_formula_unit": {"r²SCAN+rVV10": 100.6, "r²SCAN": 73.5, "PBEsol": 100.7, "HSE06": 56.3}, "HSE06_along_the_band": {"about": "The r²SCAN+rVV10 top is image 7, where the start is 0. HSE06 was run on each inner image whose r²SCAN+rVV10 energy over the start is positive and exceeds 80% of HSE06's at that top, and its highest counts as its top. Its own path wasn't relaxed.", "energy_by_image_meV_per_formula_unit": {"2": 29.0, "3": 49.6, "4": 52.9, "5": 46.1, "6": 46.1, "7": 46.0, "8": 56.1, "9": 56.3, "10": 40.4}}, "another_way": "In r²SCAN+rVV10 this band keeps an antipolar shift halfway, as the Pbcn structure does. A second band to the same state, begun by the tetragonal structure, has a barrier of 40.8 meV per formula unit. So this route's other values aren't for the lowest way to that state.", "polarisation_uC_per_cm2": {"r²SCAN+rVV10": 50.1, "r²SCAN": 47.8, "PBEsol": 51.0, "LDA": 53.3}, "steepest_slope_as_a_field_there_and_back_MV_per_cm": {"r²SCAN+rVV10": [15.5, 13.4], "r²SCAN": [13.0, 10.3]}, "reversed_state's_energy_meV_per_formula_unit": {"r²SCAN+rVV10": 15.4, "r²SCAN": 15.2, "PBEsol": 15.7, "LDA": 16.2}, "no_field": "In PBEsol and LDA the band takes another way, or is too irregular for one.", "antipolar_shift_near_halfway_A": {"r²SCAN+rVV10": 0.32, "r²SCAN": 0.32, "PBEsol": 0.29, "LDA": 0.0}, "r²SCAN+rVV10": {"anions'_mean_travel_against_the_cations_A": 0.545, "effective_charge_of_an_anion_over_that_travel_e": -1.95, "images": {"charge_switched_uC_per_cm2": [0.0, 10.7, 23.2, 34.3, 43.5, 52.8, 53.0, 53.0, 57.1, 65.6, 76.6, 89.5, 100.3], "energy_meV_per_formula_unit": [0.0, 11.2, 44.9, 79.1, 96.2, 100.7, 100.8, 100.8, 97.9, 84.4, 55.2, 25.7, 15.4], "largest_force_left_eV_per_A": 0.04}}, "top": {"r²SCAN+rVV10": {"a_b_c_A": [5.601, 5.02, 5.167], "volume_per_cation_site_A3": 36.32, "by_element": {"Ga": {"coordination": 4.7, "bond_A": 1.95, "bader_charge_e": 2.02}, "Zr": {"coordination": 5.7, "bond_A": 2.094, "bader_charge_e": 2.7}, "O": {"coordination": 2.9, "bond_A": 2.089, "bader_charge_e": -1.35}, "F": {"coordination": 2.6, "bond_A": 2.18, "bader_charge_e": -0.81}}, "mean_anion_shifts_from_fluorite_A": {"tetragonal_along_a": 0.517, "polar_along_c": -0.018, "antipolar_along_c": 0.322}}, "gap_eV": {"r²SCAN+rVV10": 4.92, "HSE06": 6.07}}}, "across the cation planes": {"motion": "The threefold oxygens go on through a plane of cations, by the Pbcm structure. That moves charge the opposite way to the other two routes.", "barrier_meV_per_formula_unit": {"r²SCAN+rVV10": 121.7, "r²SCAN": 135.2, "PBEsol": 127.2, "LDA": 123.4, "HSE06": 155.8}, "polarisation_uC_per_cm2": {"r²SCAN+rVV10": 68.3, "r²SCAN": 69.9, "PBEsol": 68.0, "LDA": 67.6}, "steepest_slope_as_a_field_there_and_back_MV_per_cm": {"r²SCAN+rVV10": [12.2, 12.2], "r²SCAN": [13.2, 13.2], "PBEsol": [13.0, 13.0], "LDA": [12.7, 12.7]}, "reversed_state's_energy_meV_per_formula_unit": {"r²SCAN+rVV10": 0.1, "r²SCAN": 0.1, "PBEsol": 0.1, "LDA": 0.1}, "r²SCAN+rVV10": {"anions'_mean_travel_against_the_cations_A": 0.726, "effective_charge_of_an_anion_over_that_travel_e": -1.99, "images": {"charge_switched_uC_per_cm2": [0.0, 8.6, 19.9, 34.2, 50.8, 68.3, 85.8, 102.4, 116.7, 128.1, 136.7], "energy_meV_per_formula_unit": [0.0, 8.0, 32.3, 68.4, 105.6, 121.7, 105.6, 68.4, 32.4, 8.1, 0.1], "largest_force_left_eV_per_A": 0.04}}, "top": {"r²SCAN+rVV10": {"a_b_c_A": [5.29, 4.995, 4.991], "volume_per_cation_site_A3": 32.98, "by_element": {"Ga": {"coordination": 5.2, "bond_A": 1.987, "bader_charge_e": 2.01}, "Zr": {"coordination": 6.1, "bond_A": 2.126, "bader_charge_e": 2.68}, "O": {"coordination": 3.1, "bond_A": 2.108, "bader_charge_e": -1.34}, "F": {"coordination": 2.0, "bond_A": 2.166, "bader_charge_e": -0.81}}, "mean_anion_shifts_from_fluorite_A": {"tetragonal_along_a": 0.372, "polar_along_c": 0.624, "antipolar_along_c": 0.624}}, "gap_eV": {"r²SCAN+rVV10": 4.46, "HSE06": 5.49}}}}, "easiest_uniform_route": {"r²SCAN+rVV10": "by the tetragonal structure", "PBEsol": "by the tetragonal structure", "HSE06": "by the tetragonal structure", "note": "r²SCAN+rVV10 counts the second band with the layers changing roles. The other methods have only the first bands."}, "lowest_free_path_found": {"search": "PET-MAD relaxed 14 paths, towards 3 reversed states. The one that was kept, by its r²SCAN+rVV10 top, began as the route by the tetragonal structure, taken as a moving front. It has 3 high summits in PET-MAD, of which r²SCAN+rVV10 refined 1. No path began from the second, lower band with the layers changing roles, which might have led to a lower one.", "barrier_meV_per_formula_unit": {"r²SCAN+rVV10": 33.3, "r²SCAN": 32.1, "PBEsol": 33.5, "LDA": 30.7, "HSE06": 32.7}, "r²SCAN+rVV10": {"barrier_eV_per_cell": 1.07, "barrier_over_the_lowest_uniform_one": 0.92, "rows_of_oxygen_at_the_top": {"under a fifth of the way": 0, "on their way": 8, "over four fifths of the way": 0}}, "top": {"r²SCAN+rVV10": {"a_b_c_A": [5.248, 5.083, 5.092], "volume_per_cation_site_A3": 33.96, "by_element": {"Ga": {"coordination": 4.1, "bond_A": 1.905, "bader_charge_e": 1.99}, "Zr": {"coordination": 6.4, "bond_A": 2.135, "bader_charge_e": 2.69}, "O": {"coordination": 3.1, "bond_A": 2.127, "bader_charge_e": -1.34}, "F": {"coordination": 2.9, "bond_A": 2.213, "bader_charge_e": -0.81}}, "mean_anion_shifts_from_fluorite_A": {"tetragonal_along_a": 0.319, "polar_along_c": -0.127, "antipolar_along_c": -0.102}}, "gap_eV": {"r²SCAN+rVV10": 4.59, "HSE06": 5.73}}}, "changes": {"from": "ZrO2, stress-free", "the barrier to uniform reversal by the tetragonal structure, in meV per formula unit": {"r²SCAN+rVV10": -6.1, "r²SCAN": -6.4, "PBEsol": -5.2, "LDA": -3.8, "HSE06": -6.1, "methods_agree_on_the_sign": "yes"}, "the barrier to uniform reversal with the layers changing roles, in meV per formula unit": {"r²SCAN+rVV10": -8.5, "r²SCAN": -5.7, "PBEsol": -7.3, "HSE06": -3.2, "methods_agree_on_the_sign": "yes among these, but there is no value in LDA", "note": "The other case's record lists a doubt on this."}, "the barrier to uniform reversal across the cation planes, in meV per formula unit": {"r²SCAN+rVV10": -7.4, "r²SCAN": -7.2, "PBEsol": -7.6, "LDA": -7.3, "HSE06": -8.0, "methods_agree_on_the_sign": "yes"}, "the barrier on the lowest free path found, in meV per formula unit": {"r²SCAN+rVV10": -8.9, "r²SCAN": -8.7, "PBEsol": -8.1, "LDA": -7.6, "HSE06": -8.2, "methods_agree_on_the_sign": "yes", "note": "The two paths differ in kind, as only one has its rows in step at its top."}, "the polarisation that reverses by the tetragonal structure, in μC/cm²": {"r²SCAN+rVV10": -3.9, "r²SCAN": -4.1, "PBEsol": -3.8, "LDA": -3.5, "methods_agree_on_the_sign": "yes"}, "the polarisation that reverses across the cation planes, in μC/cm²": {"r²SCAN+rVV10": 1.8, "r²SCAN": 2.1, "PBEsol": 1.8, "LDA": 1.5, "methods_agree_on_the_sign": "yes"}}, "r²SCAN+rVV10_structure_at_the_top_by_the_tetragonal_structure": {"cell_A": [[10.507, 0.0, 0.0], [0.0, 10.166, 0.0], [0.0, 0.0, 10.182]], "fractional_positions": {"Ga": "0.9949 0.9982 0.0193", "Zr": "0.9923 0.0028 0.5254; 0.0041 0.2414 0.2680; 0.0092 0.2390 0.7822; 0.9942 0.5006 0.0219; 0.9918 0.5007 0.5220; 0.0016 0.7540 0.2642; 0.9986 0.7438 0.7721; 0.2583 0.0078 0.2800; 0.2665 0.0161 0.7752; 0.2446 0.2485 0.0322; 0.2376 0.2508 0.5268; 0.2541 0.5055 0.2808; 0.2556 0.5062 0.7790; 0.2466 0.7453 0.0361; 0.2368 0.7484 0.5268; 0.4950 0.0044 0.0298; 0.4924 0.0047 0.5282; 0.5087 0.2486 0.2801; 0.5105 0.2485 0.7804; 0.4925 0.5035 0.0295; 0.4889 0.5053 0.5297; 0.5077 0.7477 0.2803; 0.5067 0.7474 0.7783; 0.7608 0.9969 0.2725; 0.7602 0.0040 0.7769; 0.7447 0.2411 0.0250; 0.7426 0.2441 0.5244; 0.7597 0.4992 0.2758; 0.7558 0.5017 0.7742; 0.7409 0.7416 0.0274; 0.7403 0.7437 0.5259", "O": "0.1563 0.1328 0.1642; 0.1022 0.1199 0.4041; 0.1460 0.1197 0.6548; 0.1074 0.1037 0.9094; 0.0894 0.3655 0.1278; 0.1591 0.3642 0.3801; 0.0802 0.3579 0.6283; 0.1629 0.3570 0.8777; 0.1460 0.6235 0.1538; 0.0996 0.6219 0.3994; 0.1423 0.6178 0.6518; 0.1031 0.6227 0.9020; 0.0870 0.8673 0.1120; 0.1612 0.8622 0.3738; 0.0838 0.8602 0.6286; 0.4011 0.1361 0.1495; 0.3539 0.1369 0.4025; 0.3948 0.1349 0.6532; 0.3590 0.1410 0.9005; 0.3369 0.3952 0.1302; 0.4114 0.3918 0.3797; 0.3309 0.3943 0.6284; 0.4146 0.3949 0.8773; 0.3945 0.6389 0.1483; 0.3516 0.6361 0.3998; 0.3922 0.6370 0.6503; 0.3522 0.6379 0.8999; 0.3372 0.8941 0.1299; 0.4138 0.8915 0.3801; 0.3325 0.8941 0.6285; 0.4137 0.8943 0.8795; 0.6507 0.1134 0.1482; 0.6031 0.1154 0.3990; 0.6461 0.1158 0.6490; 0.6063 0.1140 0.8989; 0.5870 0.3577 0.1265; 0.6627 0.3584 0.3768; 0.5822 0.3589 0.6269; 0.6645 0.3588 0.8783; 0.6445 0.6123 0.1490; 0.6015 0.6151 0.3996; 0.6421 0.6161 0.6492; 0.6019 0.6153 0.8986; 0.5873 0.8587 0.1281; 0.6630 0.8586 0.3780; 0.5834 0.8588 0.6272; 0.6674 0.8582 0.8774; 0.9065 0.1123 0.1379; 0.8526 0.1348 0.3907; 0.8966 0.1339 0.6444; 0.8531 0.1435 0.8881; 0.8421 0.3736 0.1341; 0.9132 0.3882 0.3766; 0.8298 0.3926 0.6230; 0.9148 0.3932 0.8737; 0.8961 0.6203 0.1470; 0.8504 0.6340 0.3953; 0.8925 0.6323 0.6460; 0.8524 0.6360 0.8947; 0.8396 0.8647 0.1427; 0.9139 0.8908 0.3794; 0.8356 0.8866 0.6294; 0.9235 0.8978 0.8792", "F": "0.1753 0.8509 0.8641"}}, "notes_on_the_results": {"doubts": ["In LDA the band with the layers changing roles settled on another way than in r²SCAN+rVV10, so its top (39.7 meV per formula unit) isn't counted as this route's barrier.", "In r²SCAN+rVV10 and PBEsol the band with the layers changing roles turns sharply at its highest image, which thus wasn't climbing when the band ended. So that barrier is only that image's height, and may be no saddle's."]}, "run_times": ["tighter r²SCAN+rVV10 relaxations of the phases in our DFT code, 4 runs (96 atoms): 52 to 151 s each on 8 vCPUs (AMD EPYC, Intel Xeon).", "one route's r²SCAN+rVV10 relaxations and elastic bands in our DFT code, with starts and steps from PET-MAD, 4 runs (96 atoms): 409 to 1,912 s each on 8 vCPUs (AMD EPYC, Intel Xeon).", "a search for paths with PET-MAD, and its r²SCAN+rVV10 saddles in our DFT code, 2 runs (96 atoms): 922 to 1,468 s each on 16 vCPUs (AMD EPYC, Intel Xeon).", "r²SCAN+rVV10 single points in our DFT code, with a search for lower electronic states and Bader charges (96 atoms): 2,074 s on 8 vCPUs (Intel Xeon).", "the phases, bands and saddle relaxed again in r²SCAN, in our DFT code, with steps from PET-MAD (96 atoms): 1,982 s on 8 vCPUs (Intel Xeon).", "tighter r²SCAN relaxations of the phases in our DFT code (96 atoms): 284 s on 8 vCPUs (Intel Xeon).", "r²SCAN single points in our DFT code, with a search for lower electronic states (96 atoms): 969 s on 8 vCPUs (Intel Xeon).", "the phases, bands and saddle relaxed again in PBEsol, in our DFT code, with steps from PET-MAD (96 atoms): 917 s on 8 vCPUs (AMD EPYC).", "tighter PBEsol relaxations of the phases in our DFT code (96 atoms): 180 s on 8 vCPUs (AMD EPYC).", "PBEsol single points in our DFT code, with a search for lower electronic states (96 atoms): 216 s on 8 vCPUs (Intel Xeon).", "the phases, bands and saddle relaxed again in LDA, in our DFT code, with steps from PET-MAD (96 atoms): 2,049 s on 8 vCPUs (Intel Xeon).", "tighter LDA relaxations of the phases in our DFT code (96 atoms): 103 s on 8 vCPUs (AMD EPYC).", "LDA single points in our DFT code, with a search for lower electronic states (96 atoms): 228 s on 8 vCPUs (Intel Xeon).", "HSE06 single points in our DFT code, with a search for lower electronic states (96 atoms): 2,062 s on 16 vCPUs (AMD EPYC).", "r²SCAN+rVV10 single points in our DFT code, with a search for lower electronic states and Berry phases (96 atoms): 2,358 s on 8 vCPUs (AMD EPYC 9755).", "r²SCAN single points in our DFT code, with a search for lower electronic states and Berry phases (96 atoms): 2,342 s on 8 vCPUs (Intel Xeon).", "PBEsol single points in our DFT code, with a search for lower electronic states and Berry phases (96 atoms): 586 s on 8 vCPUs (Intel Xeon).", "LDA single points in our DFT code, with a search for lower electronic states and Berry phases (96 atoms): 1,105 s on 8 vCPUs (Intel Xeon).", "r²SCAN+rVV10 single points in our DFT code, with a search for lower electronic states (96 atoms): 133 s on 8 vCPUs (AMD EPYC).", "HSE06 single points in our DFT code, with a search for lower electronic states (96 atoms): 64 s on one H100."]}